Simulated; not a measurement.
{"formula": "YCu8Ga4", "space_group": "I4/mmm", "property": "electric field gradients and quadrupole couplings", "method": {"name": "r²SCAN", "program": "dft", "known_error": "In our tests on 74 crystals, 83 quadrupole couplings of various elements lay typically 10% from the measured ones, and within 25% four times in five, though small ones can be far off."}, "notes": ["The gradients are for atoms at rest. Vzz is the tensor's principal value of largest size. A coupling is the size of eQVzz/h, for the isotope's tabulated quadrupole moment Q (Stone, IAEA, INDC(NDS)-0833, 2021). A site's number counts its element's sites in the structure's order."], "caution": "Some of these results are doubtful; see the notes after them.", "structure": {"cell": {"a": 8.488, "c": 4.986}, "sites": [["Y", "2a", 0, 0, 0], ["Cu", "8i", 0.3551, 0, 0], ["Cu", "8j", 0.2808, 0.5, 0], ["Ga", "8f", 0.25, 0.25, 0.25]], "relaxed_in": "r²SCAN", "starting_structure": "a calculated one from the Alexandria database"}, "values": {"sites": {"Y": {"Vzz_1e21_V_per_m2": null}, "Cu1": {"Vzz_1e21_V_per_m2": -0.68, "asymmetry": 0.76, "Vzz_axis": "at right angles to c (towards a neighbouring Cu)", "isotope": "63Cu", "quadrupole_coupling_size_MHz": 3.62, "highest_NQR_line_MHz": 1.97}, "Cu2": {"Vzz_1e21_V_per_m2": 0.55, "asymmetry": 0.35, "Vzz_axis": "along c", "isotope": "63Cu", "quadrupole_coupling_size_MHz": 2.93, "highest_NQR_line_MHz": 1.5}, "Ga": {"Vzz_1e21_V_per_m2": -3.6, "asymmetry": 0.44, "isotope": "69Ga", "quadrupole_coupling_size_MHz": 14.9, "highest_NQR_line_MHz": 7.68}}}, "ground_state": {"method": "r²SCAN", "program": "dft", "energy_above_hull_meV_per_atom": 61, "magnetic_order": "none"}, "notes_on_the_results": {"notes": ["In 10²¹ V/m², Vzz comes out as −0.08 (asymmetry 0.00) at Y. That isn't given as a value, since it changes much with the k-points.", "At Cu1, a coarser mesh of k-points changes the gradient by 12%.", "At Cu2, a coarser mesh of k-points changes the gradient by 16%.", "By Löwdin's projections, Cu1's d orbitals hold 9.76 electrons, and dxy + dx²−y² − (dxz + dyz)/2 − dz² is −0.03, with z along the axis of Vzz; Cu2's d orbitals hold 9.73 electrons, and dxy + dx²−y² − (dxz + dyz)/2 − dz² is +0.01, with z along the axis of Vzz. These counts move charge from anions to cations, so they compare only between sites with like neighbours, and to about 0.03 electron. A positive imbalance makes Vzz more positive, but uneven p orbitals, which aren't counted, often outweigh it.", "At Ga, a coarser mesh of k-points may change the gradient by up to a quarter, or by 0.04 × 10²¹ V/m² where it is small."]}, "run_times": {"this_property": ["r²SCAN single point with electric field gradients (13 atoms, 1,215 k-points): 21 s on 16 vCPUs (Intel Xeon).", "r²SCAN single point with electric field gradients (13 atoms, 500 k-points): 48 s on 4 vCPUs (Intel Xeon).", "r²SCAN single point (13 atoms, 500 k-points): 80 s on 4 vCPUs (Intel Xeon).", "Together these used 14 vCPU-minutes."]}}